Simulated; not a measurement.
{"formula": "Hg5At2", "space_group": "C2/m", "property": "refractive index and optical absorption", "method": {"name": "r²SCAN with spin–orbit coupling, by independent particles, with the shift that would give HSE06's gap without the coupling, and without excitons, local fields or phonons", "program": "dft", "known_error": "In our tests it missed 15 measured gaps of compounds of Tl, Pb or Bi by 0.4 eV on average, mostly too low, and eight refractive indices were 4% too high."}, "notes": ["Each transition is smeared by 0.1 eV, which limits how well an onset is placed.", "The remaining notes are on the crystal's structure and ground state.", "Nearly all the compounds of At from which the hull is built are copies of like elements' compounds, so a missing competing phase is likelier than usual.", "Spin–orbit coupling, left out unless a result names it, is strong in At. In our r²SCAN tests it raised four astatides' formation energies by 0.2 eV per At atom, lowered KAtF₄'s by as much, and narrowed the astatides' gaps by up to 0.9 eV.", "The ground state's two gaps alone don't show whether spin–orbit coupling has inverted the bands.", "Without spin–orbit coupling, a narrow gap in r²SCAN+rVV10 of a compound of Sb, Te, Hg or Tl can be too wide as well as too narrow.", "With spin–orbit coupling a gap in r²SCAN+rVV10 is usually too narrow, unless the bands are inverted, so it needn't be nearer the real one than the gap without."], "structure": {"cell": {"a": 11.663, "b": 6.749, "c": 6.957, "beta": 124.8}, "sites": [["Hg", "2a", 0, 0, 0], ["Hg", "4e", 0.25, 0.25, 0], ["Hg", "4i", 0.1258, 0, 0.5405], ["At", "4i", 0.3962, 0, 0.6298]], "relaxed_in": "r²SCAN+rVV10", "starting_structure": "a guess, made by putting other elements into another crystal's structure, with its cell estimated from like compounds, by learned potentials and a fit to DFT's volumes"}, "values": {"refractive_index_at_long_wavelengths": 4.14, "electronic_permittivity": 17.1, "refractive_index_at_589_nm": 3.73, "refractive_index_at_589_nm_by_polarisation": {"at 6° from a": 3.95, "along b": 3.7, "nearly perpendicular to the ab plane": 3.77}, "birefringence_at_long_wavelengths": 1.061, "birefringence_at_589_nm": 0.252, "abbe_number": null, "onset_of_direct_absorption_at_1_per_μm_eV": 0.7, "onset_above_band_gap_eV": 0.51, "onset_of_direct_absorption_at_10_per_μm_eV": 1.26, "direct_absorption_at_589_nm_per_μm": 52, "efficiency_of_an_ideal_solar_cell_0.5_μm_thick_by_direct_absorption_percent": 0.9}, "ground_state": {"method": "r²SCAN+rVV10", "program": "dft", "energy_above_hull_meV_per_atom": 9, "magnetic_order": "none"}, "notes_on_the_results": {"notes": ["Every transition is moved up by 0.09 eV, which without the coupling would make the least direct gap 0.79 eV, as in HSE06. The coupling narrows r²SCAN's least direct gap by 0.24 eV, to 0.46 eV, which the shift makes 0.56 eV. It narrows r²SCAN's band gap by 0.41 eV, and the same change turns the 0.59 eV in HSE06 into 0.19 eV.", "Some polarisation reaches 1 per μm at 0.64 eV, and at 0.95 eV all of them do, a spread of 0.32 eV. The first polarisation lies along b and the last nearly perpendicular to the ab plane, 90° apart. In between, the strongest absorption falls back to 1.2 per μm, at 0.90 eV.", "Up to 8 eV, the mean ε₂, smoothed by 0.1 eV, has a peak of 22 at 1.7 eV.", "Light of 589 nm lies above the direct gap, so the index there is the real part of a complex one, which we haven't tested and which can change fast with the wavelength. The mean index doesn't rise from 656 nm to 486, where it is 4.00 and 3.35, so it has no Abbe number.", "Sunlight (AM1.5G) offers 69.0 mA/cm² above the band gap of 0.19 eV, of which a film 500 nm thick on a mirror, with no reflection at its front, absorbs 58.4 by direct transitions. With only the radiative loss of a perfect absorber with that gap, a film's efficiency would be 0.9%.", "Without the coupling, by the same functional and shift, absorption would reach 1 per μm at 1.14 eV, which is 0.55 eV above its band gap of 0.59 eV; the spread between polarisations would be 0.49 eV; at 589 nm the absorption would be 48 per μm and the index 4.35; a film's efficiency would be 13.5%."]}, "run_times": {"this_property": ["r²SCAN single point, 2 runs (7 atoms): 11 s (48 k-points) and 28 s (180 k-points) on 4 vCPUs (Intel Xeon).", "r²SCAN single point with band energies (7 atoms, 5×5×5 k-mesh, bands at 150 k-points): 27 s on 16 vCPUs (Intel Xeon).", "r²SCAN single point with band energies, 2 runs (7 atoms, 5×5×5 k-mesh): 28 s (bands at 22 k-points) and 36 s (bands at 49 k-points) on 4 vCPUs (Intel Xeon).", "HSE06 single point with band energies (7 atoms, 4×4×4 k-mesh, bands at 6 k-points): 75 s on 16 vCPUs (Intel Xeon).", "r²SCAN+SOC single point with band energies (7 atoms, 4×4×4 k-mesh, with a search for the band edges over many further k-points): 6.1 min on 16 vCPUs (Intel Xeon).", "r²SCAN+SOC ground state and band symmetries (7 atoms, 4×4×4 k-mesh): 60 s on 16 vCPUs (Intel Xeon).", "r²SCAN+SOC single point with independent-particle optics (7 atoms, 192 k-points, 1,536-point k-mesh for the optics, 80 empty bands): 73 min on 16 vCPUs (Intel Xeon).", "r²SCAN single point with independent-particle optics (7 atoms, 192 k-points, 1,536-point k-mesh for the optics, 40 empty bands): 3.4 min on 16 vCPUs (Intel Xeon).", "r²SCAN single point with independent-particle optics (7 atoms, 144 k-points, 40 empty bands, k·p interpolation between the k-points): 21 min on 4 vCPUs (Intel Xeon).", "Together these used 24 vCPU-hours."]}}